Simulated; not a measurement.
{"material": "amorphous CaO on monolayer WSe₂", "family": "amorphous insulators on monolayer channels", "design": {"channel": "WSe2", "host": "Ca", "guest": null, "share": 0.5, "nitrogen": 0}, "what": "one periodic stack of amorphous CaO and monolayer WSe₂, with two interfaces", "formula": "Ca66W12H8O70Se24", "method": "A stack is periodic, with one perfect trigonal prismatic sheet of 12 formula units between the two faces of a film of the insulator. The film was melted and quenched alone by the learned potential PET-MAD, with every mass set to 25 u, and four hydrogens on each face, which extra anions balance (two H₂O in an oxide). Restraints kept it within 21 Å, the anions apart, and each hydrogen on an anion near its face. That potential, with D3's dispersion, laid the sheet on the film and set the stack's height. Then r²SCAN+rVV10 relaxed its atoms for up to about eight steps at Γ, and r²SCAN at one other k-point lined up the sheet and the film's middle by the potentials at their atoms. The insulator's edges are medians over 6 cells of the glass alone, which PET-MAD quenched and r²SCAN relaxed. They are from PBE0 with 1/ε∞ of exact exchange, in one snapshot of PET-MAD's zero-point and 300 K vibrations. The sheet is cut from the 2H crystal, as r²SCAN+rVV10 relaxes that. Its edges are the free sheet's in HSE06, each moved as spin–orbit coupling moves r²SCAN's. The code is our DFT code, but for the crystal, the spin–orbit shifts and the glass's ε∞, which are VASP's.", "check_against_measurements": {"summary": "This method failed its check, against 20 barriers for holes by photoemission on MoS₂ and WS₂ of one or more layers. A change of insulator was 1.31 eV off (root mean square), where 0.5 was allowed and predicting no change gives 1.28. The values were 1.0 eV off, and the worst, one each of TiO₂ and ZnO, 2.5 eV. Three changes of channel on silica were 0.95 eV off, against 0.57. Six conduction edges by internal photoemission were from 0.4 eV too low to 1.4 eV too high. These figures are from before hydrogen was tethered to the anions in the melt. The channel's gap, which the barrier for electrons subtracts, is unchecked, as are the density, the permittivity and the bonds.", "properties": {}}, "caveats": ["The barriers rest on the dipoles of the film's faces, which the potential and the assumed amount of hydrogen set, and the standard errors leave that out. The potential feels no long-range field, and nothing keeps a film unpolarised. So a stack's barriers are for the film's middle, between faces whose own can differ by 2 eV. An insulator that is grown on a sheet may meet it quite differently, and its screening of the sheet's gap isn't included.", "A stack has a gap if r²SCAN gives it over 0.3 eV at its one k-point. The others are averaged in, and the mean is unsound if they are the majority.", "By our own rule, a cell is partly crystallised if its cations' strongest Bragg peak is over half a perfect crystal's. Glassy ones have 0.15 to 0.4 of it, and some lie between.", "The hybrid's gaps of these glasses can miss those of real films by about 2 eV either way. Silica's is 9.9 eV against a measured 8.9 (Afanas'ev and Stesmans, 2000).", "The quick quench leaves defects in some films, such as molecules of water, or silicon with under four anions."], "caution": "Some of these results are doubtful; see the notes after them.", "this_stack": {"electron_barrier_ev": 2.6, "hole_barrier_ev": 0.405, "r2scan_gap_at_one_k_point_ev": 0.684}, "mean_of_all_stacks": {"electron_barrier_ev": 2.471, "hole_barrier_ev": 0.534, "percent_with_a_gap": 81.25}, "partly_crystallised": false, "strongest_bragg_peak_of_the_cations": 0.231, "closest_pair_across_without_hydrogen": {"atoms": "Se–O", "angstrom": 2.97}, "hydrogens_on_no_anion": 0, "oxygens_with_two_or_more_hydrogens": 0, "quench_ps": 15.6, "structure_from_learned_potential": {"lattice_angstrom": [[11.424, 0.0, 0.0], [-5.712, 9.894, 0.0], [0.0, 0.0, 25.917]], "sites_fractional": [["W", 0.1445, 0.6261, 0.0476], ["Se", 0.8113, 0.2927, 0.984], ["Se", 0.8142, 0.2945, 0.112], ["W", 0.3121, 0.9609, 0.0486], ["Se", 0.9785, 0.6271, 0.9835], ["Se", 0.9792, 0.6264, 0.1121], ["W", 0.1454, 0.1266, 0.0478], ["Se", 0.811, 0.7923, 0.9861], ["Se", 0.8147, 0.795, 0.114], ["W", 0.3116, 0.4579, 0.0489], ["Se", 0.9776, 0.1248, 0.9835], ["Se", 0.9803, 0.1285, 0.112], ["W", 0.4786, 0.7922, 0.05], ["Se", 0.1479, 0.4609, 0.9832], ["Se", 0.1436, 0.4589, 0.1109], ["W", 0.4794, 0.2932, 0.0486], ["Se", 0.1456, 0.9597, 0.9836], ["Se", 0.1456, 0.9611, 0.1124], ["W", 0.6476, 0.6262, 0.0509], ["Se", 0.3131, 0.2937, 0.984], ["Se", 0.3109, 0.291, 0.1123], ["W", 0.8129, 0.9604, 0.0493], ["Se", 0.4816, 0.6239, 0.9881], ["Se", 0.4774, 0.6247, 0.1142], ["W", 0.6458, 0.1272, 0.0489], ["Se", 0.3132, 0.7943, 0.9855], ["Se", 0.3096, 0.7919, 0.1122], ["W", 0.8124, 0.4602, 0.0482], ["Se", 0.4799, 0.1267, 0.9844], ["Se", 0.4784, 0.1264, 0.1128], ["W", 0.9794, 0.7938, 0.0487], ["Se", 0.646, 0.4613, 0.9849], ["Se", 0.646, 0.458, 0.1136], ["W", 0.9789, 0.293, 0.047], ["Se", 0.6447, 0.9586, 0.9857], ["Se", 0.6455, 0.9606, 0.1132], ["O", 0.3109, 0.2283, 0.7911], ["O", 0.1554, 0.9581, 0.7477], ["O", 0.2276, 0.7256, 0.4848], ["O", 0.5952, 0.8492, 0.8062], ["O", 0.6389, 0.2826, 0.2238], ["Ca", 0.0469, 0.596, 0.8321], ["O", 0.8565, 0.8743, 0.8613], ["Ca", 0.0093, 0.4658, 0.3524], ["Ca", 0.9644, 0.2673, 0.5809], ["O", 0.603, 0.3222, 0.7257], ["Ca", 0.3679, 0.0482, 0.6021], ["Ca", 0.8258, 0.3427, 0.4689], ["Ca", 0.4088, 0.9611, 0.3163], ["Ca", 0.3952, 0.9523, 0.4755], ["O", 0.5929, 0.1622, 0.4742], ["O", 0.422, 0.5313, 0.8125], ["Ca", 0.734, 0.2388, 0.2953], ["Ca", 0.6325, 0.7302, 0.7378], ["O", 0.6691, 0.6699, 0.4021], ["Ca", 0.6957, 0.2159, 0.6702], ["Ca", 0.1705, 0.5022, 0.5127], ["O", 0.8841, 0.424, 0.6752], ["Ca", 0.8259, 0.4878, 0.5911], ["O", 0.1382, 0.3716, 0.6804], ["O", 0.8552, 0.1764, 0.5034], ["Ca", 0.0991, 0.9831, 0.2418], ["Ca", 0.5457, 0.944, 0.7386], ["Ca", 0.0981, 0.5391, 0.6512], ["Ca", 0.4419, 0.4974, 0.3979], ["Ca", 0.8506, 0.7294, 0.3003], ["O", 0.8225, 0.0167, 0.3984], ["Ca", 0.2467, 0.4052, 0.2944], ["Ca", 0.4609, 0.2625, 0.2762], ["O", 0.5234, 0.8696, 0.4401], ["O", 0.6693, 0.778, 0.5401], ["Ca", 0.8166, 0.0059, 0.6726], ["Ca", 0.6284, 0.9255, 0.241], ["O", 0.0595, 0.2903, 0.3459], ["Ca", 0.649, 0.0965, 0.5536], ["O", 0.4326, 0.9152, 0.5608], ["O", 0.2117, 0.5097, 0.2248], ["Ca", 0.1716, 0.152, 0.3437], ["Ca", 0.6664, 0.2309, 0.7944], ["O", 0.8604, 0.9097, 0.7415], ["O", 0.5289, 0.3965, 0.4463], ["O", 0.1565, 0.4951, 0.8002], ["Ca", 0.6154, 0.6666, 0.6178], ["Ca", 0.4157, 0.8097, 0.6431], ["O", 0.3939, 0.8616, 0.2355], ["O", 0.866, 0.3909, 0.8239], ["Ca", 0.9758, 0.3369, 0.7486], ["Ca", 0.6084, 0.8171, 0.3637], ["O", 0.3095, 0.1898, 0.6545], ["O", 0.3139, 0.6214, 0.5915], ["Ca", 0.7112, 0.4737, 0.3783], ["O", 0.9953, 0.9404, 0.3284], ["O", 0.6919, 0.5078, 0.2924], ["O", 0.4135, 0.4193, 0.23], ["O", 0.1675, 0.3089, 0.5542], ["O", 0.5381, 0.1821, 0.342], ["Ca", 0.013, 0.2308, 0.4282], ["O", 0.7812, 0.1284, 0.6177], ["O", 0.2395, 0.8041, 0.8377], ["Ca", 0.8975, 0.8374, 0.5662], ["O", 0.951, 0.4409, 0.2651], ["Ca", 0.1581, 0.6672, 0.2526], ["O", 0.6238, 0.2695, 0.5953], ["Ca", 0.1284, 0.8453, 0.3491], ["Ca", 0.455, 0.7354, 0.5195], ["Ca", 0.0083, 0.6451, 0.4588], ["O", 0.1942, 0.198, 0.4334], ["Ca", 0.2628, 0.0149, 0.8263], ["O", 0.9949, 0.6617, 0.7593], ["O", 0.5036, 0.4636, 0.5694], ["Ca", 0.6571, 0.1017, 0.3987], ["O", 0.7117, 0.619, 0.7874], ["O", 0.201, 0.7025, 0.3373], ["O", 0.6131, 0.8291, 0.6676], ["Ca", 0.5209, 0.3621, 0.6443], ["O", 0.1784, 0.7655, 0.6539], ["O", 0.0176, 0.4977, 0.5692], ["O", 0.2717, 0.0396, 0.2915], ["Ca", 0.3296, 0.3431, 0.4975], ["O", 0.0464, 0.4662, 0.4409], ["Ca", 0.5108, 0.4245, 0.7726], ["Ca", 0.5578, 0.31, 0.5197], ["O", 0.8051, 0.1275, 0.2406], ["O", 0.9286, 0.8921, 0.4836], ["Ca", 0.0033, 0.294, 0.2212], ["O", 0.9803, 0.9959, 0.6319], ["Ca", 0.1642, 0.1238, 0.5888], ["Ca", 0.3523, 0.6845, 0.8176], ["Ca", 0.7642, 0.9544, 0.4808], ["Ca", 0.1201, 0.1338, 0.7277], ["O", 0.7568, 0.1361, 0.7432], ["Ca", 0.5468, 0.5861, 0.2811], ["Ca", 0.3863, 0.1255, 0.7252], ["O", 0.619, 0.9952, 0.3208], ["O", 0.3802, 0.3363, 0.3386], ["O", 0.7204, 0.1245, 0.8649], ["Ca", 0.2116, 0.7935, 0.7404], ["Ca", 0.8039, 0.5364, 0.7187], ["Ca", 0.4143, 0.1992, 0.4029], ["Ca", 0.8886, 0.0651, 0.3102], ["O", 0.8015, 0.5199, 0.5031], ["Ca", 0.1855, 0.7482, 0.5673], ["O", 0.0024, 0.7414, 0.2445], ["O", 0.3604, 0.5483, 0.4679], ["Ca", 0.8234, 0.5068, 0.2276], ["O", 0.034, 0.2, 0.7898], ["O", 0.4131, 0.6189, 0.3386], ["O", 0.1227, 0.9045, 0.5674], ["O", 0.9301, 0.6733, 0.3831], ["O", 0.3372, 0.1532, 0.5287], ["O", 0.8158, 0.6597, 0.6352], ["Ca", 0.3013, 0.6719, 0.4072], ["Ca", 0.6578, 0.6043, 0.4877], ["Ca", 0.2138, 0.3391, 0.8336], ["Ca", 0.8261, 0.0299, 0.8065], ["Ca", 0.5084, 0.9477, 0.8646], ["Ca", 0.0257, 0.8397, 0.6668], ["Ca", 0.6209, 0.6932, 0.8545], ["O", 0.4669, 0.7454, 0.8938], ["Ca", 0.156, 0.0129, 0.4791], ["O", 0.1017, 0.1801, 0.2567], ["Ca", 0.307, 0.5101, 0.7323], ["O", 0.7058, 0.8046, 0.2814], ["Ca", 0.9279, 0.803, 0.7908], ["O", 0.4614, 0.0483, 0.7974], ["Ca", 0.8802, 0.8442, 0.4027], ["Ca", 0.3086, 0.4333, 0.6175], ["O", 0.4882, 0.5171, 0.6899], ["O", 0.2627, 0.9701, 0.4141], ["O", 0.3636, 0.7245, 0.7294], ["O", 0.4659, 0.0227, 0.6758], ["O", 0.8008, 0.3286, 0.3821], ["H", 0.2923, 0.5313, 0.2058], ["H", 0.3802, 0.9108, 0.2084], ["H", 0.6445, 0.2216, 0.1998], ["H", 0.363, 0.3796, 0.1991], ["H", 0.8649, 0.3238, 0.8469], ["H", 0.7572, 0.1629, 0.8981], ["H", 0.8841, 0.8994, 0.8965], ["H", 0.4077, 0.7034, 0.9224]]}, "structure_after_r2scan": {"lattice_angstrom": [[11.424, 0.0, 0.0], [-5.712, 9.894, 0.0], [0.0, 0.0, 25.917]], "sites_fractional": [["W", 0.1197, 0.5799, 0.0535], ["Se", 0.7863, 0.2475, 0.9896], ["Se", 0.789, 0.2489, 0.1185], ["W", 0.2867, 0.9138, 0.0539], ["Se", 0.9531, 0.5811, 0.989], ["Se", 0.9543, 0.5816, 0.1176], ["W", 0.1205, 0.0816, 0.0537], ["Se", 0.7855, 0.7471, 0.9897], ["Se", 0.7875, 0.7474, 0.1193], ["W", 0.2867, 0.412, 0.0548], ["Se", 0.9531, 0.0794, 0.989], ["Se", 0.9544, 0.0813, 0.1192], ["W", 0.4523, 0.7467, 0.0542], ["Se", 0.1209, 0.413, 0.9893], ["Se", 0.118, 0.4117, 0.1175], ["W", 0.453, 0.2478, 0.0542], ["Se", 0.1203, 0.9144, 0.9892], ["Se", 0.1201, 0.9142, 0.1181], ["W", 0.6203, 0.5809, 0.0546], ["Se", 0.2871, 0.2476, 0.9893], ["Se", 0.2863, 0.2462, 0.1196], ["W", 0.7882, 0.9146, 0.0545], ["Se", 0.4528, 0.5782, 0.9909], ["Se", 0.4533, 0.5807, 0.1193], ["W", 0.6212, 0.0823, 0.0547], ["Se", 0.2856, 0.7471, 0.9897], ["Se", 0.285, 0.746, 0.1185], ["W", 0.7863, 0.4139, 0.0536], ["Se", 0.4541, 0.0809, 0.9897], ["Se", 0.4527, 0.081, 0.1187], ["W", 0.9529, 0.7479, 0.0538], ["Se", 0.6195, 0.4145, 0.9895], ["Se", 0.6197, 0.4146, 0.1189], ["W", 0.9525, 0.2454, 0.0533], ["Se", 0.621, 0.9153, 0.9908], ["Se", 0.6202, 0.9139, 0.1184], ["O", 0.3232, 0.2421, 0.7903], ["O", 0.1692, 0.9722, 0.7474], ["O", 0.2285, 0.7392, 0.4847], ["O", 0.6058, 0.8606, 0.8058], ["O", 0.6411, 0.2774, 0.2224], ["Ca", 0.0586, 0.6094, 0.8305], ["O", 0.8644, 0.8845, 0.8629], ["Ca", 0.0028, 0.5079, 0.3519], ["Ca", 0.9737, 0.2763, 0.5761], ["O", 0.6145, 0.3352, 0.7253], ["Ca", 0.3928, 0.0752, 0.6007], ["Ca", 0.8422, 0.3654, 0.4684], ["Ca", 0.4138, 0.9723, 0.3181], ["Ca", 0.3934, 0.9697, 0.4762], ["O", 0.6036, 0.177, 0.475], ["O", 0.433, 0.5439, 0.8126], ["Ca", 0.7386, 0.2464, 0.2983], ["Ca", 0.6439, 0.7428, 0.7356], ["O", 0.6666, 0.672, 0.3965], ["Ca", 0.7064, 0.2275, 0.6687], ["Ca", 0.1764, 0.5181, 0.5103], ["O", 0.893, 0.4361, 0.6749], ["Ca", 0.8318, 0.4968, 0.5906], ["O", 0.1489, 0.3851, 0.6805], ["O", 0.8694, 0.1911, 0.4977], ["Ca", 0.1075, 0.993, 0.2381], ["Ca", 0.5569, 0.9568, 0.7374], ["Ca", 0.1047, 0.5481, 0.6477], ["Ca", 0.4393, 0.506, 0.3982], ["Ca", 0.852, 0.7361, 0.2929], ["O", 0.8236, 0.0174, 0.3971], ["Ca", 0.2544, 0.4368, 0.2972], ["Ca", 0.4651, 0.2715, 0.2738], ["O", 0.5136, 0.8822, 0.4355], ["O", 0.6798, 0.7953, 0.5374], ["Ca", 0.8283, 0.0188, 0.6695], ["Ca", 0.6214, 0.9286, 0.2407], ["O", 0.0452, 0.2826, 0.3299], ["Ca", 0.6597, 0.1084, 0.5505], ["O", 0.4418, 0.9301, 0.5601], ["O", 0.2158, 0.5236, 0.2221], ["Ca", 0.1722, 0.1662, 0.3346], ["Ca", 0.6795, 0.2434, 0.7935], ["O", 0.8755, 0.922, 0.7385], ["O", 0.5319, 0.4077, 0.4442], ["O", 0.1676, 0.5085, 0.7989], ["Ca", 0.6229, 0.6819, 0.6153], ["Ca", 0.4251, 0.823, 0.6422], ["O", 0.3958, 0.879, 0.2334], ["O", 0.8769, 0.4038, 0.8251], ["Ca", 0.9872, 0.3493, 0.747], ["Ca", 0.6002, 0.8213, 0.3651], ["O", 0.3223, 0.2052, 0.6534], ["O", 0.3212, 0.6352, 0.5902], ["Ca", 0.7051, 0.477, 0.3772], ["O", 0.9954, 0.9489, 0.3205], ["O", 0.6939, 0.5117, 0.2895], ["O", 0.4091, 0.4288, 0.2253], ["O", 0.1772, 0.3183, 0.5542], ["O", 0.5419, 0.1962, 0.3419], ["Ca", 0.0144, 0.2538, 0.417], ["O", 0.792, 0.142, 0.615], ["O", 0.2544, 0.8175, 0.84], ["Ca", 0.9072, 0.8367, 0.5642], ["O", 0.9538, 0.4555, 0.2659], ["Ca", 0.1641, 0.6831, 0.2487], ["O", 0.6262, 0.2774, 0.5944], ["Ca", 0.1326, 0.8623, 0.3474], ["Ca", 0.4636, 0.755, 0.5171], ["Ca", 0.0103, 0.6846, 0.4623], ["O", 0.1953, 0.2193, 0.427], ["Ca", 0.277, 0.0287, 0.8244], ["O", 0.0047, 0.6776, 0.7597], ["O", 0.513, 0.4782, 0.5676], ["Ca", 0.6599, 0.1101, 0.4021], ["O", 0.7229, 0.6341, 0.7874], ["O", 0.2084, 0.7241, 0.3333], ["O", 0.6231, 0.8437, 0.6665], ["Ca", 0.534, 0.3813, 0.6437], ["O", 0.1781, 0.7737, 0.6535], ["O", 0.0185, 0.5008, 0.5661], ["O", 0.2763, 0.0476, 0.2898], ["Ca", 0.3345, 0.3571, 0.4967], ["O", 0.0637, 0.4841, 0.4343], ["Ca", 0.5228, 0.4388, 0.7717], ["Ca", 0.5661, 0.3249, 0.5177], ["O", 0.8045, 0.1296, 0.2364], ["O", 0.9302, 0.8696, 0.477], ["Ca", 0.0122, 0.3012, 0.2347], ["O", 0.9863, 0.0003, 0.6273], ["Ca", 0.1752, 0.1317, 0.5877], ["Ca", 0.3635, 0.6957, 0.8177], ["Ca", 0.7925, 0.9708, 0.4808], ["Ca", 0.1346, 0.149, 0.7276], ["O", 0.7687, 0.1483, 0.7419], ["Ca", 0.5454, 0.5846, 0.2836], ["Ca", 0.3991, 0.14, 0.724], ["O", 0.6281, 0.0081, 0.3203], ["O", 0.385, 0.3536, 0.3346], ["O", 0.7294, 0.1315, 0.8648], ["Ca", 0.2209, 0.8051, 0.7382], ["Ca", 0.8146, 0.5487, 0.7184], ["Ca", 0.4098, 0.212, 0.4008], ["Ca", 0.8635, 0.0496, 0.3101], ["O", 0.8072, 0.5363, 0.5028], ["Ca", 0.1985, 0.7674, 0.5674], ["O", 0.0007, 0.7465, 0.2355], ["O", 0.3706, 0.5661, 0.4682], ["Ca", 0.8215, 0.5058, 0.226], ["O", 0.0446, 0.2118, 0.7896], ["O", 0.4088, 0.6275, 0.3389], ["O", 0.1303, 0.9159, 0.5589], ["O", 0.9341, 0.6757, 0.378], ["O", 0.344, 0.1661, 0.5233], ["O", 0.8204, 0.6685, 0.6348], ["Ca", 0.2945, 0.6834, 0.408], ["Ca", 0.661, 0.6177, 0.486], ["Ca", 0.2259, 0.3526, 0.8312], ["Ca", 0.8366, 0.0421, 0.8047], ["Ca", 0.5176, 0.9555, 0.8626], ["Ca", 0.0269, 0.8502, 0.6701], ["Ca", 0.6321, 0.7066, 0.853], ["O", 0.4794, 0.7538, 0.8968], ["Ca", 0.1552, 0.0322, 0.4754], ["O", 0.147, 0.207, 0.2436], ["Ca", 0.3187, 0.5256, 0.731], ["O", 0.701, 0.8081, 0.2806], ["Ca", 0.9388, 0.8178, 0.7917], ["O", 0.4746, 0.0616, 0.7967], ["Ca", 0.876, 0.8432, 0.3959], ["Ca", 0.317, 0.4459, 0.6161], ["O", 0.5, 0.5331, 0.6895], ["O", 0.2602, 0.983, 0.4129], ["O", 0.3753, 0.7394, 0.7295], ["O", 0.4756, 0.0343, 0.675], ["O", 0.807, 0.3377, 0.3825], ["H", 0.2933, 0.5237, 0.2069], ["H", 0.3845, 0.9442, 0.2135], ["H", 0.6649, 0.2148, 0.2071], ["H", 0.3183, 0.3491, 0.2215], ["H", 0.8806, 0.3373, 0.8471], ["H", 0.771, 0.1762, 0.8966], ["H", 0.8982, 0.9226, 0.8963], ["H", 0.4135, 0.7031, 0.9227]]}, "definitions": "The barrier for holes is the channel's valence edge less the insulator's, and that for electrons is the insulator's conduction edge less the channel's. By our own rule, the glass's valence edge passes over one filled level for every 20 anions, which in oxides usually puts it 0.2 to 0.7 eV under the highest, and with nitrogen can put it further. Its conduction edge passes over up to as many empty levels that are spread over fewer than ten atoms.", "notes_on_the_results": {"caveats": ["Half or more of this design's stacks partly crystallised, so its mean barriers aren't those of a wholly amorphous insulator."]}, "run_times": ["r²SCAN and HSE06 on the channel in our DFT code, 2 runs (3 to 12 atoms): 24 to 45 s each on 16 vCPUs (AMD EPYC, Intel Xeon).", "melt, quench and vibrations of the glass with PET-MAD, 6 runs (112 atoms): 1,870 to 2,284 s each on 4 vCPUs (AMD EPYC).", "r²SCAN relaxation of the glass in our DFT code, 6 runs (112 atoms): 133 to 741 s each on 16 vCPUs (AMD EPYC).", "levels of the glass in our DFT code, once with HSE06 and twice with dielectric-dependent PBE0, 6 runs (112 atoms): 326 to 710 s each on 16 vCPUs (AMD EPYC, Intel Xeon).", "melt and quench of the film with PET-MAD, 16 runs (144 atoms): 1,936 to 2,620 s each on 4 vCPUs (AMD EPYC).", "relaxation of the sheet on the film with PET-MAD and D3, 16 runs (180 atoms): 167 to 619 s each on 4 vCPUs (AMD EPYC, Intel Xeon).", "r²SCAN+rVV10 relaxation of the stack in our DFT code, 16 runs (180 atoms): 101 to 288 s each on 16 vCPUs (AMD EPYC, Intel Xeon)."]}